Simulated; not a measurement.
{"formula": "BaNi2Zn9", "space_group": "I4_1/amd", "property": "electric field gradients and quadrupole couplings", "method": {"name": "r²SCAN", "program": "our DFT code", "known_error": "In our tests on 74 crystals, 83 quadrupole couplings of various elements lay typically 10% from the measured ones, and within 25% four times in five, though small ones can be far off."}, "notes": ["The gradients are for atoms at rest. Vzz is the tensor's principal value of largest size. A coupling is the size of eQVzz/h, for the isotope's tabulated quadrupole moment Q (Stone, IAEA, INDC(NDS)-0833, 2021). A site's number counts its element's sites in the structure's order.", "The gradient at Ni is less sure than the known error says. In our repeats of gradients over 0.3 × 10²¹ V/m² that passed our other checks, our DFT code's and VASP's sizes differed by over a quarter at 17 of 48 sites of Ni and 12 of 44 of Ir, against 4% of all others."], "caution": "Some of these results are doubtful; see the notes after them.", "values": {"sites": {"Ba": {"Vzz_1e21_V_per_m2": 0.8, "asymmetry": 0.0, "isotope": "137Ba", "quadrupole_coupling_size_MHz": 4.55, "highest_NQR_line_MHz": 2.27}, "Ni": {"Vzz_1e21_V_per_m2": 2.66, "asymmetry": 0.23, "isotope": "61Ni", "quadrupole_coupling_size_MHz": 10.4, "highest_NQR_line_MHz": 5.25}, "Zn1": {"Vzz_1e21_V_per_m2": 4.24, "asymmetry": 0.0, "Vzz_axis": "along c", "isotope": "67Zn", "quadrupole_coupling_size_MHz": 12.5, "highest_NQR_line_MHz": 3.75}, "Zn2": {"Vzz_1e21_V_per_m2": -4.64, "asymmetry": 0.5, "Vzz_axis": "towards a neighbouring Zn", "isotope": "67Zn", "quadrupole_coupling_size_MHz": 13.7, "highest_NQR_line_MHz": 3.94}}}, "structure": {"origin_choice": 2, "cell": {"a": 10.509, "c": 6.865}, "sites": [["Ba", "4a", 0, 0.75, 0.125], ["Ni", "8d", 0, 0, 0.5], ["Zn", "4b", 0, 0.25, 0.375], ["Zn", "32i", 0.1244, 0.0447, 0.1996]], "relaxed_in": "r²SCAN", "starting_structure": "a calculated one from the Alexandria database"}, "ground_state": {"method": "r²SCAN", "program": "our DFT code", "energy_above_hull_meV_per_atom": 25, "magnetic_order": "none"}, "notes_on_the_results": {"notes": ["At Ba and Ni, a coarser mesh of k-points may change the gradient by up to a quarter, or by 0.04 × 10²¹ V/m² where it is small."]}, "run_times": {"this_property": ["Our DFT code, r²SCAN single point with electric field gradients, 2 runs (24 atoms): 25 s (256 k-points) and 39 s (500 k-points) on 16 vCPUs (Intel Xeon)."]}}